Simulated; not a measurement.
{"formula": "Mg2Sn", "space_group": "Fm-3m", "property": "an insulator's onset of absorption, refractive index and limiting solar efficiency", "method": {"name": "an absorption spectrum, starting from the crystal as relaxed in r²SCAN", "program": "dft", "settings": {"gap": "G0W0", "wavelength": 589, "thickness": 500}, "run_in": "r²SCAN", "by_quantity": ["optical gap: r²SCAN with independent particles and G₀W₀'s gap, where absorption reaches 1 per μm; by direct transitions alone, 1.68 eV above the indirect gap", "band gap: G₀W₀ from r²SCAN", "birefringence: r²SCAN with independent particles and G₀W₀'s gap, at 589 nm; in size", "birefringence: r²SCAN with independent particles and G₀W₀'s gap, at long wavelengths; in size", "electronic permittivity: r²SCAN with independent particles and G₀W₀'s gap", "refractive index: r²SCAN with independent particles and G₀W₀'s gap, at 589 nm", "refractive index: r²SCAN with independent particles and G₀W₀'s gap, at long wavelengths"], "in_general": "Direct transitions are summed as independent particles, usually on r²SCAN's bands, and all are moved by one shift, to the chosen method's least direct gap. Excitons, local fields, phonons and spin–orbit coupling are left out. Abbe numbers are typically a quarter too high, and absorption near the edge is often only half the measured. The DFT code gives the shifted dielectric function and the gap's transitions, from few k-points, since it interpolates by k·p theory. Our own scripts work out the absorption, indices, Kane energy and a film's limiting efficiency under NREL's ASTM G173 spectrum.", "caveats": ["A shift to G₀W₀'s gap, with no excitons to draw the absorption back down, tends to make the index and its dispersion too low, most where the gap is wide."]}, "notes": ["A shift to G₀W₀'s gap, with no excitons to draw the absorption back down, tends to make the index and its dispersion too low, most where the gap is wide. Our tests of the index and the Abbe number were with HSE06's gap."], "values": {"photon_energy_at_which_absorption_reaches_1_per_μm_in_eV": "2.12 (by direct transitions alone, 1.68 eV above the indirect gap)", "height_of_the_onset_of_absorption_above_the_band_gap_in_eV": 1.68, "Kane_energy_of_the_transition_across_the_least_direct_gap_in_eV": 12.29, "spread_of_the_onset_of_absorption_between_polarisations_in_eV": 0, "absorption_coefficient_at_589_nm_in_per_μm": 0, "limiting_solar_efficiency_of_a_film_500_nm_thick_in_%": 1.7, "refractive_index_at_589_nm": 6.29, "refractive_index_at_589_nm_if_that_lies_below_the_direct_gap": 6.29, "long-wave_refractive_index_by_independent_particles": 3.88, "electronic_permittivity_by_independent_particles": 15.06, "birefringence_at_589_nm": 0, "birefringence_at_589_nm_if_that_lies_below_the_direct_gap": 0, "long-wave_birefringence_by_independent_particles": 0, "Abbe_number": null, "band_gap_by_G₀W₀_to_which_the_spectrum_is_moved_in_eV": 0.45}, "structure": {"cell": {"a": 6.761}, "sites": [["Mg", "8c", 0.25, 0.25, 0.25], ["Sn", "4a", 0, 0, 0]], "relaxed_in": "r²SCAN", "starting_structure": "a measured one from the Crystallography Open Database"}, "notes_on_the_results": {"notes": ["Optical spectrum by independent particles, in the DFT code with r²SCAN, without excitons, local fields, phonons or spin–orbit coupling. Every transition is moved up by 0.11 eV, which makes the least direct gap the same as in G₀W₀ from r²SCAN, 2.12 eV. The band gap in G₀W₀ from r²SCAN is 0.45 eV, and without phonons nothing is absorbed between the two.", "The transition across r²SCAN's least direct gap, at L, is allowed: its Kane energy 2|p|²/m is 12.29 eV, as a mean over polarisations. That is summed over the 2 transitions within about 0.03 eV of the lowest.", "Averaged over polarisations, absorption reaches 1 per μm (10⁴ cm⁻¹) at 2.12 eV, which is 1.68 eV above the band gap of 0.45 eV, and 10 per μm at 2.13 eV. At 589 nm (2.10 eV) there is none.", "Up to 9 eV, the mean ε₂ has a peak of 67 at 2.8 eV.", "With the ions held, the mean permittivity is 15.06 in the static limit, for a long-wave index of 3.88. At 589 nm the refractive index is 6.29. The index rises by 2.0049 from 656 to 486 nm, for an Abbe number of 2.7, which doesn't count, since the crystal absorbs at or near those wavelengths.", "Sunlight (AM1.5G) offers 66.8 mA/cm² above the band gap of 0.45 eV, of which a film 500 nm thick on a mirror, with no reflection at its front, absorbs 12.0 by direct transitions. With only the radiative loss of a perfect absorber with that gap, the film's efficiency would be 1.7%."]}, "run_times": {"this_calculation": ["G₀W₀@r²SCAN quasiparticle energies with their ground state, 6 runs (3 atoms): from 5 s (2×2×2 k-mesh, 192 bands, 100 eV screening cutoff) to 70 s (3×3×3 k-mesh, 756 bands, 260 eV screening cutoff) on 4 vCPUs (AMD EPYC), summing to 2.4 min.", "G₀W₀@r²SCAN quasiparticle energies with their ground state (3 atoms, 3×3×3 k-mesh, 1,424 bands, 400 eV screening cutoff): 2.0 min on 16 vCPUs (AMD EPYC).", "r²SCAN single point with band energies (3 atoms, 7×7×7 k-mesh, bands at 12 k-points): 2 s on 4 vCPUs (AMD EPYC).", "r²SCAN single point with independent-particle optics, 2 runs (3 atoms, 432 k-points): 2 s (1 k-point for the optics, 7 empty bands) and 6 s (15 empty bands) on 4 vCPUs.", "Together these used 42 vCPU-minutes."]}}